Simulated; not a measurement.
{"what": "One Ar atom of 25 eV hits hydroxylated monoclinic HfO₂(001), with 7.6 bridging OH per nm², along the normal, as an ion from a plasma would", "aimed_at": "point 1 of an evenly scattered sequence", "series": "Other records change one of the energy, the projectile, the angle, the aim and the surface.", "method": "Born–Oppenheimer dynamics on r²SCAN forces from plane-wave PAW DFT in VASP, at a cutoff of 400 eV, with the PAW files H_GW, O_GW_new, Hf_sv_GW and Ar_GW, the Γ point, Gaussian smearing of 0.08 eV and no dipole correction. Our script moved the atoms by velocity Verlet, with a varying time step. The slab was relaxed in r²SCAN, to forces of 0.04 eV/Å, and starts at rest, with no thermal or zero-point motion. The Ar arrives as a neutral atom with 25 eV far from the surface, and stands for an ion that has been neutralised on its way in. The atoms at the slab's back are on weak springs, with friction and a mass of at least 16 daltons, so that they take up the shock as a deep solid would. Atoms over 5.8 Å to the side of the first contact have a weaker friction, which takes up what would have spread sideways, unless the projectile has touched them or they're off their sites. Spin-polarised states are tried as atoms come loose. They're also tried every 70 steps while a bond is broken. From 93 fs on, up to 32 more trials come every four steps while a recoil of B, C, N, O, S, Se, Mo or W that has been torn from its bonds has no moment, or has come back with a high spin (when a lower one is tried), and up to 20 of them every ten steps while a bond is broken and there's no spin. A torn recoil counts as loose. If a trial's state is lower, and the atom or group that gains the moment is loose, that gets the difference back as motion, having been pulled back by too high a state. Otherwise the difference is lost. Whatever comes clear of the slab is taken out of the cell, and its energy is corrected for the rest of its way by calculating it and the slab apart. The run ends 60 fs after the last atom had 1 eV or was on its way out, or at a limit of time or steps. It goes on for up to 510 fs after the hardest collision while a halogen, or a projectile heavier than He, is driven in and most of the energy is potential, since it may then rebound. If a bond has changed, an atom other than H is over 2 Å from its place, or the slab has gained or lost an atom, it's then relaxed with its back held, which is a sudden quench.", "surface": "The slab was cut from the bulk crystal, with 4 trilayers, of which the lowest is held. Water was split on it, at places that were sought with the learned potential PET-MAD and ranked in r²SCAN+rVV10. Its back has the same ending, which is held too. For this impact it was repeated sideways, to 2 times the area. The cell is Hf₆₄O₁₄₄H₃₂, over 211 Å², and 11.5 Å thick. Here only 64 atoms count as its back, and the rest are free.", "known_errors": "This is one trajectory, and no yield or mean. The first collision changes smoothly with the aim and the energy, but what leaves and what damage stays can change wholly with a shift of a few tenths of an Å, as a real surface's vibrations would bring. The surface is undamaged, where one under a plasma is soon disordered. The electrons stay in their ground state, so an ion's neutralisation energy and any heating of the electrons are left out. Along the part of its path that lies no more than 1 Å outside the slab, Lindhard and Scharff's formula puts the projectile's loss to them at 2.3 eV (9% of its energy), which is only a rough guide for so slow an atom, and ignores the slab's gap, which should lessen it. The usual cells' sizes and frictions were tested with the learned potential NEP89 and a ZBL repulsion, on 780 impacts of Ar at 25 to 75 eV on 13 surfaces, against cells of about 800 to 1,500 atoms, which for the amorphous ones were wider but no deeper. The projectile's fate was the same in 97%, and the energy that it kept differed by a mean 0.4% of the impact's. Where either cell lost an atom off its top, both lost as many in about 70%. The counts of broken bonds differed by 28% of their mean. This sort of impact hasn't been checked against measurements.", "doubts": ["Some of these results are doubtful; see the notes after them."], "depths": "Depths count down from the host's top, which is the highest atom of its own elements in the slab at rest, outside any loose molecule, and are negative above that. Bonds are judged by distance.", "first_atoms_near_the_line_of_flight_in_r²SCAN": [{"atom": "H", "depth_Å": -0.48, "off_the_line_by_Å": 1.76, "bonded_to": "1 O", "its_shortest_bond_Å": 0.97, "Bader_charge_e": 0.66}, {"atom": "O", "depth_Å": 1.72, "off_the_line_by_Å": 0.38, "bonded_to": "3 Hf", "its_shortest_bond_Å": 2.05, "Bader_charge_e": -1.32}, {"atom": "Hf", "depth_Å": 1.2, "off_the_line_by_Å": 1.94, "bonded_to": "6 O", "its_shortest_bond_Å": 1.97, "Bader_charge_e": 2.6}, {"atom": "Hf", "depth_Å": 3.73, "off_the_line_by_Å": 0.62, "bonded_to": "7 O", "its_shortest_bond_Å": 2.03, "Bader_charge_e": 2.65}], "outcome_in_r²SCAN": "The Ar is reflected, and keeps 3.01 eV (12.0% of its energy). Nothing else leaves within 313 fs. Once relaxed, atoms of the slab that have moved by over 1 Å: 1 H (it began 0.2 Å beneath the host's top). The furthest move is 1.41 Å. Bonds between its remaining atoms that are broken: 1 O–H. New ones: 1 O–H (1.02 Å).", "the_trajectory_in_r²SCAN": {"fs": 313, "steps": 219, "the_projectile's_greatest_depth_Å": 1.4, "its_closest_approaches_Å": {"H": 1.82, "Hf": 2.1, "O": 1.67}, "what_came_clear": [{"what": "Ar", "through": "the top", "clear_after_fs": 253, "kinetic_energy_far_away_eV": 3.01, "degrees_from_the_normal": 19, "turned_by_degrees": 161, "cost_of_the_rest_of_its_way_when_taken_out_eV": 0.03}], "greatest_kinetic_energy_of_one_of_the_slab's_atoms_eV": {"O": {"in_the_trajectory": 7.95, "from_a_head-on_collision_of_two_free_atoms": 20.42}, "Hf": {"in_the_trajectory": 0.97, "from_a_head-on_collision_of_two_free_atoms": 14.94}, "H": {"in_the_trajectory": 0.39, "from_a_head-on_collision_of_two_free_atoms": 2.4}}, "where_the_energy_is_at_the_end_eV": {"the_motion_of_all_that_left": 3.01, "the_motion_of_all_that_stayed": 8.22, "potential_energy": 10.04, "taken_up_by_friction": 4.61, "lost_by_the_total's_error": -0.88}, "some_steps": {"columns": ["fs", "the projectile's depth, Å", "its kinetic energy, eV", "its nearest atom, Å", "the slab's kinetic energy, eV", "the potential energy, eV"], "rows": [[1.2, -2.9, 25.03, "H 2.99", 0.0, -0.03], [7.1, -2.25, 25.05, "H 2.49", 0.0, -0.04], [13.0, -1.6, 24.91, "H 2.09", 0.0, 0.09], [18.9, -0.95, 24.2, "H 1.85", 0.02, 0.77], [24.9, -0.32, 21.59, "H 1.89", 0.19, 3.2], [32.5, 0.37, 10.97, "O 1.67", 3.85, 10.19], [46.3, 0.98, 2.78, "Hf 2.19", 9.23, 12.96], [106.1, 1.17, 0.47, "O 2.38", 8.12, 16.21], [154.0, 0.17, 2.19, "O 2.70", 7.01, 15.0], [208.2, -1.56, 2.99, "H 2.47", 10.15, 10.27], [240.1, -2.72, 3.05, "H 3.61", 10.38, 9.38], [280.5, null, null, null, 9.39, 9.62]]}}, "the_hardest_collision": {"about": "The step with the greatest force on the projectile, before anything had left. Its potential energy counts from the slab at rest and the projectile far away, and is a single point in each method on r²SCAN's structures.", "fs": 32.5, "depth_Å": 0.37, "nearest_atom": "O", "distance_Å": 1.67, "r²SCAN_force_eV_per_Å": 23.1, "the_projectile's_kinetic_energy_eV": 10.97, "potential_energy_eV": {"r²SCAN": 10.19, "r²SCAN+rVV10": 9.94, "PBEsol": 9.5, "RPBE": 11.03, "HSE06": 10.31}, "the_methods'_spread": "1.53 eV, which is 6% of the impact's energy"}, "afterwards": {"about": "The slab was relaxed in r²SCAN to forces of 0.05 eV/Å, which can leave a few tenths of an eV of strain. The lasting energy is that of this slab, and of each atom or group that was taken out, relaxed and at rest, over the untouched slab's and the free projectile's. The other methods' are single points on r²SCAN's structures.", "lasting_energy_eV (negative is downhill)": {"r²SCAN": 1.31, "r²SCAN+rVV10": 1.34, "PBEsol": 1.37, "RPBE": 1.25}, "methods_on_its_sign": "they agree", "starting_places_with_no_like_atom_within_1_Å": "1 H", "the_furthest_moves_of_over_1_Å": ["H from 1.53 -2.07 -0.23 to 1.10 -1.14 -1.20"]}, "starting_structure": {"about": "36 atoms at and beneath the first contact, relaxed in r²SCAN. All places are in Cartesian Å, with x and y from the aim, and z from the host's top. The line of flight crosses x = y = 0 at z = 2.48.", "cell": [[10.179, 10.368, 0.0], [-10.179, 10.368, 0.0], [0.0, 0.0, 25.5]], "r²SCAN_gap_on_these_k-points_eV": 4.82, "atoms": ["H -1.21 1.28 0.48", "H -1.21 -3.91 0.48", "H 3.88 1.28 0.48", "O -1.74 1.93 0.00", "O -1.74 -3.25 0.00", "O 3.35 1.93 0.00", "O 3.35 -3.25 0.00", "H 1.53 -2.07 -0.23", "H 1.53 3.11 -0.23", "H -3.55 -2.07 -0.23", "H -3.55 3.11 -0.23", "O -2.28 -0.63 -0.27", "O 2.81 -0.63 -0.27", "O 0.91 2.48 -0.67", "O 0.91 -2.70 -0.67", "Hf -0.92 -1.71 -1.20", "Hf -0.92 3.48 -1.20", "Hf 4.17 -1.71 -1.20", "Hf 2.10 0.84 -1.45", "Hf -2.99 0.84 -1.45", "O 0.34 -0.17 -1.72", "O -4.75 -0.17 -1.72", "O -1.49 2.03 -2.56", "O -1.49 -3.16 -2.56", "O 3.60 2.03 -2.56", "O -1.96 -0.63 -2.83", "O 3.13 -0.63 -2.83", "O 1.29 1.58 -3.38", "O 1.29 -3.60 -3.38", "O -3.80 1.58 -3.38", "Hf -0.38 0.48 -3.73", "Hf 2.48 -2.15 -4.19", "Hf -2.61 -2.15 -4.19", "O 0.79 -1.01 -4.48", "O -1.05 1.93 -5.13", "O -1.54 -0.58 -5.40"]}, "notes_on_the_results": {"doubts": ["The total energy rose by up to 0.89 eV (4% of the impact's energy)."]}, "run_times": ["r²SCAN relaxation in VASP (240 atoms): 4,232 s on 32 vCPUs (AMD EPYC).", "single points of a free atom or molecule in VASP, in several spin states (r²SCAN) (1 atoms): 32 s on 16 vCPUs (AMD EPYC).", "a leg of a r²SCAN trajectory in VASP, 11 runs (241 atoms): 4,546 to 14,374 s each on 32 vCPUs (AMD EPYC, Intel Xeon).", "single points in VASP (r²SCAN, r²SCAN+rVV10, PBEsol, RPBE), 3 runs (240 to 241 atoms): 1,044 to 1,891 s each on 32 vCPUs (AMD EPYC, Intel Xeon).", "single points of a free atom or molecule in VASP, in several spin states (r²SCAN, r²SCAN+rVV10, PBEsol, RPBE) (1 atoms): 54 s on 16 vCPUs (AMD EPYC).", "r²SCAN relaxation in VASP, after an impact (240 atoms): 4,333 s on 32 vCPUs (AMD EPYC).", "r²SCAN single point in VASP, with Bader's charges by critic2 (240 atoms): 459 s on 32 vCPUs (AMD EPYC).", "single points in VASP (r²SCAN, HSE06), 2 runs (240 to 241 atoms): 7,842 to 9,408 s each on 32 vCPUs (AMD EPYC).", "single points of a free atom or molecule in VASP, in several spin states (r²SCAN, HSE06) (1 atoms): 52 s on 16 vCPUs (AMD EPYC)."]}